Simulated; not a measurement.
{"formula": "AgCuTiS3", "space_group": "P2_1/m", "property": "orbital make-up of the electronic states", "method": {"name": "r²SCAN, with Löwdin's projections of the states", "program": "our DFT code", "known_error": "In our tests on 61 crystals, our DFT code and VASP agreed within 0.05 eV on a centre and 1 point on a share nine times in ten, but another choice of orbitals often changes a share by 10 to 60% of itself, and typically moves a centre by 0.1 eV, or by 0.3 for an early metal's d and 0.7 for a metal's p."}, "notes": ["Our DFT code projects the states on free atoms' orbitals, made orthogonal by Löwdin's method, and our own script averages over energy, so counts and shares are approximate.", "A shell's centre is the mean energy of the middle 80% of its filled states, over all its element's atoms, and its marks are the means around their 10% and 90% points. Its count includes its share of the bonds, so a formally empty shell has one too.", "Energies are from the valence-band top, and states are counted down to −12 eV, or −17 for Ti 3d and S 3p. A shell may have gaps between its marks, so its centre is a mean and needn't be a level. Weight in a distant band can pull a mark far out, and the centre too.", "The shares of the highest filled and the lowest empty state are means over any states that are degenerate with them. Those within 0.3 eV can differ, since a flatter band nearby can outweigh that state.", "The rest of the states lies in shells that aren't named, such as most elements' outer s, or in no orbital, as between the atoms. Most metals' empty p shells aren't projected on, so their neighbours' counts and shares take in part of that weight.", "The remaining notes are on the crystal's structure and ground state.", "r²SCAN puts Cu's and Ag's filled d levels too high, so such a compound's gap is typically 0.6 to 1.1 eV too narrow, and can close."], "values": {"filled_shells": {"Ag 4d": {"electrons_per_atom": 9.8, "centre_eV": -3.85, "lower_mark_eV": -5.1, "upper_mark_eV": -2.3}, "Cu 3d": {"electrons_per_atom": 9.6, "centre_eV": -2.85, "lower_mark_eV": -4.6, "upper_mark_eV": -1.4}, "Ti 3d": {"electrons_per_atom": 2.6, "centre_eV": -3.35, "lower_mark_eV": null, "upper_mark_eV": -1.2}, "S 3p": {"electrons_per_atom": 4.8, "centre_eV": -3.72, "lower_mark_eV": -5.8, "upper_mark_eV": -1.2}}, "shares_within_0.3_eV_of_the_valence_band_top_percent": {"S 3p": 48, "Cu 3d": 27, "Ti 3d": 18, "Ag 4d": 5, "the rest": 2}, "shares_within_0.3_eV_of_the_conduction_band_bottom_percent": {"Ti 3d": 77, "S 3p": 11, "Cu 3d": 2, "Ag 4d": 1, "the rest": 10}, "shares_of_the_highest_filled_state_percent": {"S 3p": 49, "Ti 3d": 24, "Cu 3d": 21, "Ag 4d": 5, "the rest": 1}, "shares_of_the_lowest_empty_state_percent": {"Ti 3d": 80, "S 3p": 12, "Cu 3d": 1, "Ag 4d": 1, "the rest": 6}}, "structure": {"cell": {"a": 7.037, "b": 3.552, "c": 9.198, "beta": 107.45}, "sites": [["Ag", "2e", 0.1257, 0.25, 0.129], ["Cu", "2e", 0.8728, 0.25, 0.4253], ["Ti", "2e", 0.352, 0.25, 0.8056], ["S", "2e", 0.0031, 0.25, 0.6892], ["S", "2e", 0.5411, 0.25, 0.326], ["S", "2e", 0.6933, 0.25, 1.0071]], "relaxed_in": "r²SCAN", "starting_structure": "a calculated one from the Alexandria database"}, "ground_state": {"method": "r²SCAN", "program": "our DFT code", "energy_above_hull_meV_per_atom": 40, "magnetic_order": "none"}, "notes_on_the_results": {"notes": ["Part of Ti 3d lies far down, among the s bands, which pull its lower mark down to −8.2 eV, so that isn't given as a value."]}, "run_times": {"this_property": ["Our DFT code, r²SCAN single point with density of states (12 atoms, 160 k-points, 1,008-point k-mesh for the density of states): 32 s on 16 vCPUs (AMD EPYC)."]}}